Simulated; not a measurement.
{"material": "amorphous Y₀.₈Zr₀.₂O₀.₉₇N₀.₄₂ on GaN", "family": "amorphous insulators on GaN and silicon carbide", "design": {"channel": "GaN", "host": "Y", "guest": "Zr", "share": 0.2, "nitrogen": 0.3}, "what": "one periodic stack of partly crystallised Y₀.₈Zr₀.₂O₀.₉₇N₀.₄₂ and GaN(0001), with two interfaces", "formula": "Ga120Y36Zr9H18N142O48", "method": "Quenched from the melt with the learned potential PET-MAD, and partly relaxed in r²SCAN with the channel's inner planes held. The barriers use this stack's line-up, HSE06 edges for the channel, and dielectric-dependent PBE0 edges for the vibrating glass. The channel is two mirrored halves, whose backs are capped with hydrogen and face each other across a gap.", "check_against_measurements": {"summary": "Barriers for holes were compared with 18 photoemission values from three groups, mostly of simple oxides on GaN. A change of insulator within one group's values was 0.63 eV off, against 1.03 eV for predicting no change, but among the metal oxides alone it was hardly better than predicting no change. Barriers for electrons failed the same check (1.6 eV off, no better than no change), and oxynitrides, the interface's own dipole and the other properties are unchecked.", "properties": {"barrier for holes": {"bar": "missed, with an error in a change of 0.63 eV, where 0.5 was allowed and predicting no change gives 1.03", "least_change_taken_as_resolved": "0.65 eV"}}, "failed": {"barrier for electrons": "an error in a change of 1.63 eV, against a bar of 0.50 and 1.60 for predicting no change"}}, "known_limit": "Against 12 measured cases on GaN and SiC, ten of this method's conduction edges were within about 0.8 eV, as often high as low. MgO's was about 3 eV too low, and that of an oxide of Al and Ti 1.5 eV too high. So a change in the barrier for electrons between insulators was no better than predicting none.", "caveats": ["By our own rule, a cell is partly crystallised if its cations' strongest Bragg peak is over half a perfect crystal's. Glassy ones have 0.15 to 0.4 of it, and some lie between.", "The hybrid's gaps of these glasses can miss those of real films by about 2 eV either way. Silica's is 9.9 eV against a measured 8.9 (Afanas'ev and Stesmans, 2000), and MgO's barriers on GaN are 2.3 eV for holes and 0.1 for electrons, against a measured 1.2 and 2.8 (Supardan and colleagues, 2019)."], "quench_ps": 13.8, "partly_crystallised": true, "strongest_bragg_peak_of_the_cations": 0.573, "barriers_ev": {"electrons": 0.931, "holes": -0.309}, "r2scan_gap_at_one_k_point_ev": 1.619, "largest_force_left_ev_angstrom": 0.121, "structure_from_learned_potential": {"lattice_angstrom": [[9.567, 5.524, 0.0], [-9.567, 5.524, 0.0], [0.0, 0.0, 47.718]], "sites_fractional": [["Ga", 0.0015, 0.4939, 0.5915], ["Ga", 0.1878, 0.8244, 0.5882], ["Ga", 0.9999, 0.9966, 0.5775], ["Ga", 0.1692, 0.3305, 0.5879], ["Ga", 0.3244, 0.6784, 0.5875], ["Ga", 0.3343, 0.1599, 0.5889], ["Ga", 0.5043, 0.5096, 0.5881], ["Ga", 0.6634, 0.8311, 0.5852], ["Ga", 0.5102, 0.0022, 0.5902], ["Ga", 0.6613, 0.3359, 0.5878], ["Ga", 0.8478, 0.6642, 0.5878], ["Ga", 0.8399, 0.1761, 0.5936], ["N", 0.1531, 0.6527, 0.5715], ["N", 0.3428, 0.9992, 0.5745], ["N", 0.1696, 0.1643, 0.5731], ["N", 0.3336, 0.5075, 0.5764], ["N", 0.5007, 0.8352, 0.5734], ["N", 0.4934, 0.3356, 0.5745], ["N", 0.6786, 0.67, 0.575], ["N", 0.8333, 0.0032, 0.5756], ["N", 0.6731, 0.1711, 0.5763], ["N", 0.8356, 0.495, 0.5749], ["N", 0.0143, 0.8342, 0.5754], ["N", 0.0019, 0.3295, 0.5757], ["Ga", 0.1644, 0.664, 0.5323], ["Ga", 0.3351, 0.0, 0.5338], ["Ga", 0.1703, 0.1696, 0.5322], ["Ga", 0.3334, 0.5017, 0.5343], ["Ga", 0.4986, 0.834, 0.533], ["Ga", 0.4994, 0.3336, 0.5338], ["Ga", 0.6681, 0.6662, 0.5335], ["Ga", 0.8307, 0.0019, 0.5329], ["Ga", 0.6675, 0.167, 0.5348], ["Ga", 0.8345, 0.4983, 0.534], ["Ga", 0.0021, 0.8301, 0.5328], ["Ga", 0.9994, 0.3334, 0.5347], ["N", 0.0, 0.5, 0.5202], ["N", 0.1667, 0.8333, 0.5202], ["N", 0.0, 0.0, 0.5202], ["N", 0.1667, 0.3333, 0.5202], ["N", 0.3333, 0.6667, 0.5202], ["N", 0.3333, 0.1667, 0.5202], ["N", 0.5, 0.5, 0.5202], ["N", 0.6667, 0.8333, 0.5202], ["N", 0.5, 0.0, 0.5202], ["N", 0.6667, 0.3333, 0.5202], ["N", 0.8333, 0.6667, 0.5202], ["N", 0.8333, 0.1667, 0.5202], ["Ga", 0.0, 0.5, 0.4791], ["Ga", 0.1667, 0.8333, 0.4791], ["Ga", 0.0, 0.0, 0.4791], ["Ga", 0.1667, 0.3333, 0.4791], ["Ga", 0.3333, 0.6667, 0.4791], ["Ga", 0.3333, 0.1667, 0.4791], ["Ga", 0.5, 0.5, 0.4791], ["Ga", 0.6667, 0.8333, 0.4791], ["Ga", 0.5, 0.0, 0.4791], ["Ga", 0.6667, 0.3333, 0.4791], ["Ga", 0.8333, 0.6667, 0.4791], ["Ga", 0.8333, 0.1667, 0.4791], ["N", 0.1667, 0.6667, 0.4657], ["N", 0.3333, 1.0, 0.4657], ["N", 0.1667, 0.1667, 0.4657], ["N", 0.3333, 0.5, 0.4657], ["N", 0.5, 0.8333, 0.4657], ["N", 0.5, 0.3333, 0.4657], ["N", 0.6667, 0.6667, 0.4657], ["N", 0.8333, 1.0, 0.4657], ["N", 0.6667, 0.1667, 0.4657], ["N", 0.8333, 0.5, 0.4657], ["N", 0.0, 0.8333, 0.4657], ["N", 1.0, 0.3333, 0.4657], ["Ga", 0.1667, 0.6667, 0.4247], ["Ga", 0.3333, 1.0, 0.4247], ["Ga", 0.1667, 0.1667, 0.4247], ["Ga", 0.3333, 0.5, 0.4247], ["Ga", 0.5, 0.8333, 0.4247], ["Ga", 0.5, 0.3333, 0.4247], ["Ga", 0.6667, 0.6667, 0.4247], ["Ga", 0.8333, 1.0, 0.4247], ["Ga", 0.6667, 0.1667, 0.4247], ["Ga", 0.8333, 0.5, 0.4247], ["Ga", 0.0, 0.8333, 0.4247], ["Ga", 1.0, 0.3333, 0.4247], ["N", 0.0, 0.5, 0.4113], ["N", 0.1667, 0.8333, 0.4113], ["N", 0.0, 0.0, 0.4113], ["N", 0.1667, 0.3333, 0.4113], ["N", 0.3333, 0.6667, 0.4113], ["N", 0.3333, 0.1667, 0.4113], ["N", 0.5, 0.5, 0.4113], ["N", 0.6667, 0.8333, 0.4113], ["N", 0.5, 0.0, 0.4113], ["N", 0.6667, 0.3333, 0.4113], ["N", 0.8333, 0.6667, 0.4113], ["N", 0.8333, 0.1667, 0.4113], ["Ga", 0.0, 0.5, 0.3703], ["Ga", 0.1667, 0.8333, 0.3703], ["Ga", 0.0, 0.0, 0.3703], ["Ga", 0.1667, 0.3333, 0.3703], ["Ga", 0.3333, 0.6667, 0.3703], ["Ga", 0.3333, 0.1667, 0.3703], ["Ga", 0.5, 0.5, 0.3703], ["Ga", 0.6667, 0.8333, 0.3703], ["Ga", 0.5, 0.0, 0.3703], ["Ga", 0.6667, 0.3333, 0.3703], ["Ga", 0.8333, 0.6667, 0.3703], ["Ga", 0.8333, 0.1667, 0.3703], ["N", 0.1667, 0.6667, 0.3569], ["N", 0.3333, 1.0, 0.3569], ["N", 0.1667, 0.1667, 0.3569], ["N", 0.3333, 0.5, 0.3569], ["N", 0.5, 0.8333, 0.3569], ["N", 0.5, 0.3333, 0.3569], ["N", 0.6667, 0.6667, 0.3569], ["N", 0.8333, 1.0, 0.3569], ["N", 0.6667, 0.1667, 0.3569], ["N", 0.8333, 0.5, 0.3569], ["N", 0.0, 0.8333, 0.3569], ["N", 1.0, 0.3333, 0.3569], ["H", 0.3333, 1.0, 0.3355], ["H", 0.1667, 0.1667, 0.3355], ["H", 0.3333, 0.5, 0.3355], ["H", 0.5, 0.8333, 0.3355], ["H", 0.6667, 0.6667, 0.3355], ["H", 0.6667, 0.1667, 0.3355], ["H", 0.8333, 0.5, 0.3355], ["H", 0.0, 0.8333, 0.3355], ["H", 1.0, 0.3333, 0.3355], ["Ga", 0.0002, 0.5067, 0.009], ["Ga", 0.1668, 0.8309, 0.0004], ["Ga", 0.0034, 0.9992, 0.0027], ["Ga", 0.1648, 0.335, 1.0], ["Ga", 0.3455, 0.6649, 0.9988], ["Ga", 0.3291, 0.1689, 0.9981], ["Ga", 0.5087, 0.4955, 0.0025], ["Ga", 0.6707, 0.8563, 0.002], ["Ga", 0.4914, 0.0032, 0.9976], ["Ga", 0.6794, 0.3318, 0.9933], ["Ga", 0.8332, 0.6732, 0.9955], ["Ga", 0.8388, 0.1681, 0.001], ["N", 0.1762, 0.667, 0.0133], ["N", 0.3272, 0.0015, 0.0133], ["N", 0.1655, 0.171, 0.0142], ["N", 0.3373, 0.4966, 0.0132], ["N", 0.4961, 0.8391, 0.0137], ["N", 0.5084, 0.3268, 0.0123], ["N", 0.6693, 0.6783, 0.0119], ["N", 0.8415, 0.0066, 0.0155], ["N", 0.6676, 0.1648, 0.0117], ["N", 0.8309, 0.5057, 0.0123], ["N", 0.999, 0.8285, 0.0136], ["N", 0.0013, 0.3387, 0.0145], ["Ga", 0.1706, 0.6693, 0.0553], ["Ga", 0.3332, 0.0009, 0.0539], ["Ga", 0.1675, 0.1673, 0.0547], ["Ga", 0.3338, 0.4996, 0.0543], ["Ga", 0.4992, 0.8347, 0.0544], ["Ga", 0.5011, 0.3306, 0.0535], ["Ga", 0.668, 0.6691, 0.0537], ["Ga", 0.8344, 0.0007, 0.0556], ["Ga", 0.6658, 0.1666, 0.0531], ["Ga", 0.8287, 0.5001, 0.0543], ["Ga", 0.9993, 0.8316, 0.0543], ["Ga", 0.0002, 0.3317, 0.0558], ["N", 0.0, 0.5, 0.0678], ["N", 0.1667, 0.8333, 0.0678], ["N", 0.0, 0.0, 0.0678], ["N", 0.1667, 0.3333, 0.0678], ["N", 0.3333, 0.6667, 0.0678], ["N", 0.3333, 0.1667, 0.0678], ["N", 0.5, 0.5, 0.0678], ["N", 0.6667, 0.8333, 0.0678], ["N", 0.5, 0.0, 0.0678], ["N", 0.6667, 0.3333, 0.0678], ["N", 0.8333, 0.6667, 0.0678], ["N", 0.8333, 0.1667, 0.0678], ["Ga", 0.0, 0.5, 0.1089], ["Ga", 0.1667, 0.8333, 0.1089], ["Ga", 0.0, 0.0, 0.1089], ["Ga", 0.1667, 0.3333, 0.1089], ["Ga", 0.3333, 0.6667, 0.1089], ["Ga", 0.3333, 0.1667, 0.1089], ["Ga", 0.5, 0.5, 0.1089], ["Ga", 0.6667, 0.8333, 0.1089], ["Ga", 0.5, 0.0, 0.1089], ["Ga", 0.6667, 0.3333, 0.1089], ["Ga", 0.8333, 0.6667, 0.1089], ["Ga", 0.8333, 0.1667, 0.1089], ["N", 0.1667, 0.6667, 0.1223], ["N", 0.3333, 1.0, 0.1223], ["N", 0.1667, 0.1667, 0.1223], ["N", 0.3333, 0.5, 0.1223], ["N", 0.5, 0.8333, 0.1223], ["N", 0.5, 0.3333, 0.1223], ["N", 0.6667, 0.6667, 0.1223], ["N", 0.8333, 1.0, 0.1223], ["N", 0.6667, 0.1667, 0.1223], ["N", 0.8333, 0.5, 0.1223], ["N", 0.0, 0.8333, 0.1223], ["N", 1.0, 0.3333, 0.1223], ["Ga", 0.1667, 0.6667, 0.1633], ["Ga", 0.3333, 1.0, 0.1633], ["Ga", 0.1667, 0.1667, 0.1633], ["Ga", 0.3333, 0.5, 0.1633], ["Ga", 0.5, 0.8333, 0.1633], ["Ga", 0.5, 0.3333, 0.1633], ["Ga", 0.6667, 0.6667, 0.1633], ["Ga", 0.8333, 1.0, 0.1633], ["Ga", 0.6667, 0.1667, 0.1633], ["Ga", 0.8333, 0.5, 0.1633], ["Ga", 0.0, 0.8333, 0.1633], ["Ga", 1.0, 0.3333, 0.1633], ["N", 0.0, 0.5, 0.1767], ["N", 0.1667, 0.8333, 0.1767], ["N", 0.0, 0.0, 0.1767], ["N", 0.1667, 0.3333, 0.1767], ["N", 0.3333, 0.6667, 0.1767], ["N", 0.3333, 0.1667, 0.1767], ["N", 0.5, 0.5, 0.1767], ["N", 0.6667, 0.8333, 0.1767], ["N", 0.5, 0.0, 0.1767], ["N", 0.6667, 0.3333, 0.1767], ["N", 0.8333, 0.6667, 0.1767], ["N", 0.8333, 0.1667, 0.1767], ["Ga", 0.0, 0.5, 0.2177], ["Ga", 0.1667, 0.8333, 0.2177], ["Ga", 0.0, 0.0, 0.2177], ["Ga", 0.1667, 0.3333, 0.2177], ["Ga", 0.3333, 0.6667, 0.2177], ["Ga", 0.3333, 0.1667, 0.2177], ["Ga", 0.5, 0.5, 0.2177], ["Ga", 0.6667, 0.8333, 0.2177], ["Ga", 0.5, 0.0, 0.2177], ["Ga", 0.6667, 0.3333, 0.2177], ["Ga", 0.8333, 0.6667, 0.2177], ["Ga", 0.8333, 0.1667, 0.2177], ["N", 0.1667, 0.6667, 0.2311], ["N", 0.3333, 1.0, 0.2311], ["N", 0.1667, 0.1667, 0.2311], ["N", 0.3333, 0.5, 0.2311], ["N", 0.5, 0.8333, 0.2311], ["N", 0.5, 0.3333, 0.2311], ["N", 0.6667, 0.6667, 0.2311], ["N", 0.8333, 1.0, 0.2311], ["N", 0.6667, 0.1667, 0.2311], ["N", 0.8333, 0.5, 0.2311], ["N", 0.0, 0.8333, 0.2311], ["N", 1.0, 0.3333, 0.2311], ["H", 0.3333, 1.0, 0.2525], ["H", 0.1667, 0.1667, 0.2525], ["H", 0.3333, 0.5, 0.2525], ["H", 0.5, 0.8333, 0.2525], ["H", 0.6667, 0.6667, 0.2525], ["H", 0.6667, 0.1667, 0.2525], ["H", 0.8333, 0.5, 0.2525], ["H", 0.0, 0.8333, 0.2525], ["H", 1.0, 0.3333, 0.2525], ["Y", 0.6775, 0.0871, 0.9399], ["Y", 0.172, 0.0709, 0.8811], ["O", 0.886, 0.6782, 0.6263], ["O", 0.2282, 0.7146, 0.6766], ["Y", 0.1816, 0.6985, 0.814], ["O", 0.518, 0.5458, 0.627], ["O", 0.5228, 0.937, 0.9065], ["O", 0.8362, 0.9652, 0.7235], ["Y", 0.09, 0.3656, 0.8776], ["Y", 0.6259, 0.7778, 0.716], ["Y", 0.8057, 0.5811, 0.8346], ["O", 0.6323, 0.8224, 0.6238], ["Zr", 0.7257, 0.5191, 0.7029], ["Y", 0.7896, 0.0036, 0.8276], ["Y", 0.2777, 0.3478, 0.7133], ["N", 0.4208, 0.2651, 0.7359], ["N", 0.7737, 0.4952, 0.7429], ["N", 0.3005, 0.7455, 0.8537], ["Y", 0.3383, 0.9602, 0.6484], ["O", 0.3755, 0.2279, 0.7963], ["O", 0.3853, 0.7368, 0.7918], ["O", 0.536, 0.4943, 0.9643], ["O", 0.9717, 0.7072, 0.8016], ["O", 0.2383, 0.9242, 0.8002], ["Y", 0.7304, 0.7093, 0.646], ["O", 0.6766, 0.9122, 0.9639], ["N", 0.2119, 0.919, 0.9099], ["N", 0.5652, 0.5967, 0.9085], ["Zr", 0.4872, 0.9071, 0.8643], ["N", 0.1194, 0.5493, 0.9091], ["Zr", 0.3804, 0.1112, 0.9335], ["O", 0.987, 0.541, 0.8426], ["Y", 0.9298, 0.117, 0.7566], ["Zr", 0.039, 0.6578, 0.6545], ["O", 0.4236, 0.5868, 0.7285], ["N", 0.571, 0.3426, 0.6821], ["N", 0.3141, 0.1277, 0.6277], ["N", 0.5777, 0.0426, 0.8298], ["N", 0.4624, 0.014, 0.9581], ["Y", 0.9009, 0.3617, 0.8079], ["O", 0.1134, 0.6142, 0.7434], ["Y", 0.9796, 0.921, 0.699], ["Y", 0.6969, 0.4847, 0.929], ["Y", 0.0852, 0.6778, 0.881], ["N", 0.1075, 0.882, 0.7307], ["N", 0.7436, 0.339, 0.9547], ["O", 0.1654, 0.2842, 0.6252], ["Y", 0.4431, 0.6227, 0.8289], ["N", 0.2013, 0.2694, 0.9014], ["O", 0.1451, 0.7899, 0.9621], ["Zr", 0.5254, 0.1874, 0.713], ["Y", 0.7362, 0.746, 0.8801], ["O", 0.4303, 0.0012, 0.7473], ["O", 0.415, 0.4941, 0.7916], ["Y", 0.438, 0.4033, 0.8777], ["O", 0.1019, 0.8786, 0.6608], ["N", 0.7488, 0.7081, 0.6928], ["O", 0.8511, 0.6268, 0.8862], ["O", 0.8646, 0.9388, 0.6545], ["Y", 0.2633, 0.8266, 0.7176], ["Zr", 0.0537, 0.9273, 0.8136], ["Y", 0.2709, 0.5416, 0.7635], ["Y", 0.9751, 0.4005, 0.9428], ["O", 0.9139, 0.2389, 0.9099], ["N", 0.8472, 0.184, 0.635], ["O", 0.8657, 0.8402, 0.8369], ["O", 0.1726, 0.3082, 0.7552], ["O", 0.6344, 0.3565, 0.6251], ["N", 0.0076, 0.4877, 0.6317], ["Zr", 0.0128, 0.8417, 0.939], ["Y", 0.6097, 0.7057, 0.9488], ["O", 0.7369, 0.2384, 0.7046], ["O", 0.3084, 0.4626, 0.6701], ["N", 0.2826, 0.7701, 0.6197], ["N", 0.898, 0.5244, 0.6846], ["N", 0.2937, 0.1812, 0.9595], ["Zr", 0.9149, 0.3956, 0.7243], ["Y", 0.0193, 0.1407, 0.9348], ["O", 0.1342, 0.156, 0.6828], ["O", 0.1309, 0.4822, 0.8003], ["O", 0.7323, 0.9896, 0.7838], ["O", 0.1475, 0.3525, 0.9611], ["Y", 0.9708, 0.6897, 0.7561], ["N", 0.826, 0.6843, 0.9549], ["Y", 0.0975, 0.0669, 0.6417], ["O", 0.6142, 0.8299, 0.8542], ["Y", 0.7614, 0.3306, 0.6548], ["O", 0.8789, 0.178, 0.9633], ["O", 0.6003, 0.5681, 0.8479], ["O", 0.3833, 0.6639, 0.9602], ["Y", 0.2038, 0.2812, 0.8082], ["O", 0.5575, 0.8361, 0.6785], ["Y", 0.3428, 0.3918, 0.9402], ["Y", 0.0726, 0.3472, 0.6582], ["O", 0.2864, 0.4267, 0.848], ["O", 0.551, 0.0225, 0.6299], ["Y", 0.5012, 0.1982, 0.8282], ["O", 0.1356, 0.0966, 0.8384], ["N", 0.6914, 0.3859, 0.81], ["O", 0.9532, 0.9408, 0.9068], ["O", 0.49, 0.31, 0.9166], ["Y", 0.2619, 0.0685, 0.7616], ["Y", 0.5193, 0.956, 0.7854], ["Y", 0.5483, 0.4074, 0.7737], ["O", 0.0052, 0.9804, 0.964], ["Y", 0.3789, 0.6722, 0.6537], ["O", 0.0491, 0.3543, 0.705], ["Y", 0.436, 0.3426, 0.6472], ["Y", 0.3168, 0.7913, 0.9347], ["N", 0.05, 0.0443, 0.7833], ["Zr", 0.7046, 0.9885, 0.6493], ["O", 0.9482, 0.2252, 0.8333], ["O", 0.4006, 0.018, 0.6911], ["O", 0.8891, 0.2965, 0.7616], ["O", 0.3969, 0.194, 0.8656]]}, "structure_after_r2scan": {"lattice_angstrom": [[9.567, 5.524, 0.0], [-9.567, 5.524, 0.0], [0.0, 0.0, 47.718]], "sites_fractional": [["Ga", 0.9996, 0.4936, 0.5918], ["Ga", 0.1867, 0.8235, 0.5886], ["Ga", 0.9995, 0.9965, 0.5775], ["Ga", 0.1674, 0.33, 0.5883], ["Ga", 0.3242, 0.6783, 0.5877], ["Ga", 0.3318, 0.1582, 0.5893], ["Ga", 0.5019, 0.5086, 0.5884], ["Ga", 0.6623, 0.8308, 0.585], ["Ga", 0.5082, 0.0012, 0.5908], ["Ga", 0.6595, 0.3359, 0.5881], ["Ga", 0.8456, 0.6633, 0.588], ["Ga", 0.8382, 0.176, 0.594], ["N", 0.1526, 0.6525, 0.5716], ["N", 0.3416, 0.9985, 0.5746], ["N", 0.1685, 0.1645, 0.5732], ["N", 0.332, 0.5068, 0.5764], ["N", 0.4998, 0.8353, 0.5733], ["N", 0.4915, 0.335, 0.5747], ["N", 0.6767, 0.669, 0.575], ["N", 0.8327, 0.0027, 0.5755], ["N", 0.6713, 0.1709, 0.5764], ["N", 0.8341, 0.4949, 0.5749], ["N", 0.0124, 0.8333, 0.5753], ["N", 0.0006, 0.3294, 0.5758], ["Ga", 0.1641, 0.6639, 0.5325], ["Ga", 0.3352, 0.9999, 0.5341], ["Ga", 0.1704, 0.1698, 0.5325], ["Ga", 0.333, 0.5017, 0.5346], ["Ga", 0.4984, 0.8342, 0.5332], ["Ga", 0.499, 0.3335, 0.534], ["Ga", 0.668, 0.6659, 0.5337], ["Ga", 0.8305, 0.002, 0.5331], ["Ga", 0.6673, 0.167, 0.5351], ["Ga", 0.8344, 0.4983, 0.5343], ["Ga", 0.0021, 0.8298, 0.5331], ["Ga", 0.9993, 0.3334, 0.5349], ["N", 0.0, 0.5, 0.5202], ["N", 0.1667, 0.8333, 0.5202], ["N", 0.0, 0.0, 0.5202], ["N", 0.1667, 0.3333, 0.5202], ["N", 0.3333, 0.6667, 0.5202], ["N", 0.3333, 0.1667, 0.5202], ["N", 0.5, 0.5, 0.5202], ["N", 0.6667, 0.8333, 0.5202], ["N", 0.5, 0.0, 0.5202], ["N", 0.6667, 0.3333, 0.5202], ["N", 0.8333, 0.6667, 0.5202], ["N", 0.8333, 0.1667, 0.5202], ["Ga", 0.0, 0.5, 0.4791], ["Ga", 0.1667, 0.8333, 0.4791], ["Ga", 0.0, 0.0, 0.4791], ["Ga", 0.1667, 0.3333, 0.4791], ["Ga", 0.3333, 0.6667, 0.4791], ["Ga", 0.3333, 0.1667, 0.4791], ["Ga", 0.5, 0.5, 0.4791], ["Ga", 0.6667, 0.8333, 0.4791], ["Ga", 0.5, 0.0, 0.4791], ["Ga", 0.6667, 0.3333, 0.4791], ["Ga", 0.8333, 0.6667, 0.4791], ["Ga", 0.8333, 0.1667, 0.4791], ["N", 0.1667, 0.6667, 0.4657], ["N", 0.3333, 1.0, 0.4657], ["N", 0.1667, 0.1667, 0.4657], ["N", 0.3333, 0.5, 0.4657], ["N", 0.5, 0.8333, 0.4657], ["N", 0.5, 0.3333, 0.4657], ["N", 0.6667, 0.6667, 0.4657], ["N", 0.8333, 1.0, 0.4657], ["N", 0.6667, 0.1667, 0.4657], ["N", 0.8333, 0.5, 0.4657], ["N", 0.0, 0.8333, 0.4657], ["N", 1.0, 0.3333, 0.4657], ["Ga", 0.1667, 0.6667, 0.4247], ["Ga", 0.3333, 1.0, 0.4247], ["Ga", 0.1667, 0.1667, 0.4247], ["Ga", 0.3333, 0.5, 0.4247], ["Ga", 0.5, 0.8333, 0.4247], ["Ga", 0.5, 0.3333, 0.4247], ["Ga", 0.6667, 0.6667, 0.4247], ["Ga", 0.8333, 1.0, 0.4247], ["Ga", 0.6667, 0.1667, 0.4247], ["Ga", 0.8333, 0.5, 0.4247], ["Ga", 0.0, 0.8333, 0.4247], ["Ga", 1.0, 0.3333, 0.4247], ["N", 0.0, 0.5, 0.4113], ["N", 0.1667, 0.8333, 0.4113], ["N", 0.0, 0.0, 0.4113], ["N", 0.1667, 0.3333, 0.4113], ["N", 0.3333, 0.6667, 0.4113], ["N", 0.3333, 0.1667, 0.4113], ["N", 0.5, 0.5, 0.4113], ["N", 0.6667, 0.8333, 0.4113], ["N", 0.5, 0.0, 0.4113], ["N", 0.6667, 0.3333, 0.4113], ["N", 0.8333, 0.6667, 0.4113], ["N", 0.8333, 0.1667, 0.4113], ["Ga", 0.0, 0.5, 0.3703], ["Ga", 0.1667, 0.8333, 0.3703], ["Ga", 0.0, 0.0, 0.3703], ["Ga", 0.1667, 0.3333, 0.3703], ["Ga", 0.3333, 0.6667, 0.3703], ["Ga", 0.3333, 0.1667, 0.3703], ["Ga", 0.5, 0.5, 0.3703], ["Ga", 0.6667, 0.8333, 0.3703], ["Ga", 0.5, 0.0, 0.3703], ["Ga", 0.6667, 0.3333, 0.3703], ["Ga", 0.8333, 0.6667, 0.3703], ["Ga", 0.8333, 0.1667, 0.3703], ["N", 0.1667, 0.6667, 0.3569], ["N", 0.3333, 1.0, 0.3569], ["N", 0.1667, 0.1667, 0.3569], ["N", 0.3333, 0.5, 0.3569], ["N", 0.5, 0.8333, 0.3569], ["N", 0.5, 0.3333, 0.3569], ["N", 0.6667, 0.6667, 0.3569], ["N", 0.8333, 1.0, 0.3569], ["N", 0.6667, 0.1667, 0.3569], ["N", 0.8333, 0.5, 0.3569], ["N", 0.0, 0.8333, 0.3569], ["N", 1.0, 0.3333, 0.3569], ["H", 0.3333, 1.0, 0.3355], ["H", 0.1667, 0.1667, 0.3355], ["H", 0.3333, 0.5, 0.3355], ["H", 0.5, 0.8333, 0.3355], ["H", 0.6667, 0.6667, 0.3355], ["H", 0.6667, 0.1667, 0.3355], ["H", 0.8333, 0.5, 0.3355], ["H", 0.0, 0.8333, 0.3355], ["H", 1.0, 0.3333, 0.3355], ["Ga", 0.9984, 0.5062, 0.0088], ["Ga", 0.1642, 0.8295, 0.0001], ["Ga", 0.002, 0.9982, 0.0023], ["Ga", 0.163, 0.3338, 0.9999], ["Ga", 0.3431, 0.6647, 0.9991], ["Ga", 0.3277, 0.1668, 0.998], ["Ga", 0.5059, 0.4943, 0.0024], ["Ga", 0.67, 0.8546, 0.0013], ["Ga", 0.4891, 0.0016, 0.9973], ["Ga", 0.678, 0.3313, 0.9933], ["Ga", 0.8302, 0.6719, 0.9953], ["Ga", 0.8366, 0.1668, 0.0008], ["N", 0.1744, 0.6664, 0.0135], ["N", 0.3254, 0.9995, 0.0133], ["N", 0.164, 0.1699, 0.0141], ["N", 0.3352, 0.4959, 0.0133], ["N", 0.4962, 0.8386, 0.0136], ["N", 0.5062, 0.3262, 0.0124], ["N", 0.6669, 0.6769, 0.012], ["N", 0.8401, 0.0054, 0.0152], ["N", 0.666, 0.1635, 0.0118], ["N", 0.8295, 0.5051, 0.0125], ["N", 0.9974, 0.8279, 0.0136], ["N", 0.9996, 0.338, 0.0143], ["Ga", 0.1705, 0.6693, 0.0551], ["Ga", 0.333, 0.0008, 0.0538], ["Ga", 0.1673, 0.1673, 0.0544], ["Ga", 0.3337, 0.4995, 0.0542], ["Ga", 0.4994, 0.835, 0.0541], ["Ga", 0.5009, 0.3305, 0.0533], ["Ga", 0.6678, 0.6691, 0.0535], ["Ga", 0.8343, 0.0005, 0.0553], ["Ga", 0.6654, 0.1664, 0.053], ["Ga", 0.8283, 0.5003, 0.0541], ["Ga", 0.9991, 0.8316, 0.0541], ["Ga", 0.0001, 0.3318, 0.0554], ["N", 0.0, 0.5, 0.0678], ["N", 0.1667, 0.8333, 0.0678], ["N", 0.0, 0.0, 0.0678], ["N", 0.1667, 0.3333, 0.0678], ["N", 0.3333, 0.6667, 0.0678], ["N", 0.3333, 0.1667, 0.0678], ["N", 0.5, 0.5, 0.0678], ["N", 0.6667, 0.8333, 0.0678], ["N", 0.5, 0.0, 0.0678], ["N", 0.6667, 0.3333, 0.0678], ["N", 0.8333, 0.6667, 0.0678], ["N", 0.8333, 0.1667, 0.0678], ["Ga", 0.0, 0.5, 0.1089], ["Ga", 0.1667, 0.8333, 0.1089], ["Ga", 0.0, 0.0, 0.1089], ["Ga", 0.1667, 0.3333, 0.1089], ["Ga", 0.3333, 0.6667, 0.1089], ["Ga", 0.3333, 0.1667, 0.1089], ["Ga", 0.5, 0.5, 0.1089], ["Ga", 0.6667, 0.8333, 0.1089], ["Ga", 0.5, 0.0, 0.1089], ["Ga", 0.6667, 0.3333, 0.1089], ["Ga", 0.8333, 0.6667, 0.1089], ["Ga", 0.8333, 0.1667, 0.1089], ["N", 0.1667, 0.6667, 0.1223], ["N", 0.3333, 1.0, 0.1223], ["N", 0.1667, 0.1667, 0.1223], ["N", 0.3333, 0.5, 0.1223], ["N", 0.5, 0.8333, 0.1223], ["N", 0.5, 0.3333, 0.1223], ["N", 0.6667, 0.6667, 0.1223], ["N", 0.8333, 1.0, 0.1223], ["N", 0.6667, 0.1667, 0.1223], ["N", 0.8333, 0.5, 0.1223], ["N", 0.0, 0.8333, 0.1223], ["N", 1.0, 0.3333, 0.1223], ["Ga", 0.1667, 0.6667, 0.1633], ["Ga", 0.3333, 1.0, 0.1633], ["Ga", 0.1667, 0.1667, 0.1633], ["Ga", 0.3333, 0.5, 0.1633], ["Ga", 0.5, 0.8333, 0.1633], ["Ga", 0.5, 0.3333, 0.1633], ["Ga", 0.6667, 0.6667, 0.1633], ["Ga", 0.8333, 1.0, 0.1633], ["Ga", 0.6667, 0.1667, 0.1633], ["Ga", 0.8333, 0.5, 0.1633], ["Ga", 0.0, 0.8333, 0.1633], ["Ga", 1.0, 0.3333, 0.1633], ["N", 0.0, 0.5, 0.1767], ["N", 0.1667, 0.8333, 0.1767], ["N", 0.0, 0.0, 0.1767], ["N", 0.1667, 0.3333, 0.1767], ["N", 0.3333, 0.6667, 0.1767], ["N", 0.3333, 0.1667, 0.1767], ["N", 0.5, 0.5, 0.1767], ["N", 0.6667, 0.8333, 0.1767], ["N", 0.5, 0.0, 0.1767], ["N", 0.6667, 0.3333, 0.1767], ["N", 0.8333, 0.6667, 0.1767], ["N", 0.8333, 0.1667, 0.1767], ["Ga", 0.0, 0.5, 0.2177], ["Ga", 0.1667, 0.8333, 0.2177], ["Ga", 0.0, 0.0, 0.2177], ["Ga", 0.1667, 0.3333, 0.2177], ["Ga", 0.3333, 0.6667, 0.2177], ["Ga", 0.3333, 0.1667, 0.2177], ["Ga", 0.5, 0.5, 0.2177], ["Ga", 0.6667, 0.8333, 0.2177], ["Ga", 0.5, 0.0, 0.2177], ["Ga", 0.6667, 0.3333, 0.2177], ["Ga", 0.8333, 0.6667, 0.2177], ["Ga", 0.8333, 0.1667, 0.2177], ["N", 0.1667, 0.6667, 0.2311], ["N", 0.3333, 1.0, 0.2311], ["N", 0.1667, 0.1667, 0.2311], ["N", 0.3333, 0.5, 0.2311], ["N", 0.5, 0.8333, 0.2311], ["N", 0.5, 0.3333, 0.2311], ["N", 0.6667, 0.6667, 0.2311], ["N", 0.8333, 1.0, 0.2311], ["N", 0.6667, 0.1667, 0.2311], ["N", 0.8333, 0.5, 0.2311], ["N", 0.0, 0.8333, 0.2311], ["N", 1.0, 0.3333, 0.2311], ["H", 0.3333, 1.0, 0.2525], ["H", 0.1667, 0.1667, 0.2525], ["H", 0.3333, 0.5, 0.2525], ["H", 0.5, 0.8333, 0.2525], ["H", 0.6667, 0.6667, 0.2525], ["H", 0.6667, 0.1667, 0.2525], ["H", 0.8333, 0.5, 0.2525], ["H", 0.0, 0.8333, 0.2525], ["H", 1.0, 0.3333, 0.2525], ["Y", 0.6717, 0.0794, 0.9394], ["Y", 0.1636, 0.0619, 0.881], ["O", 0.8801, 0.6775, 0.6264], ["O", 0.2185, 0.7078, 0.6768], ["Y", 0.1702, 0.6918, 0.8141], ["O", 0.5109, 0.5445, 0.627], ["O", 0.515, 0.93, 0.9062], ["O", 0.8251, 0.9577, 0.7238], ["Y", 0.0812, 0.3587, 0.8773], ["Y", 0.6154, 0.7722, 0.7162], ["Y", 0.7948, 0.5719, 0.8347], ["O", 0.6306, 0.8235, 0.6233], ["Zr", 0.7162, 0.5133, 0.7029], ["Y", 0.775, 0.9968, 0.8272], ["Y", 0.2725, 0.344, 0.7138], ["N", 0.4118, 0.2596, 0.7361], ["N", 0.7634, 0.4978, 0.7431], ["N", 0.2861, 0.7417, 0.8541], ["Y", 0.3314, 0.9562, 0.6485], ["O", 0.3653, 0.2213, 0.7964], ["O", 0.3736, 0.7293, 0.7917], ["O", 0.5272, 0.4902, 0.9642], ["O", 0.9592, 0.6997, 0.8022], ["O", 0.2242, 0.9155, 0.7994], ["Y", 0.7219, 0.7055, 0.646], ["O", 0.674, 0.9066, 0.9633], ["N", 0.2028, 0.9108, 0.9105], ["N", 0.555, 0.5894, 0.9079], ["Zr", 0.4756, 0.8987, 0.864], ["N", 0.1113, 0.5456, 0.9094], ["Zr", 0.3765, 0.1032, 0.9329], ["O", 0.9768, 0.5331, 0.8428], ["Y", 0.9171, 0.1114, 0.7565], ["Zr", 0.0285, 0.6526, 0.6553], ["O", 0.4136, 0.5815, 0.7289], ["N", 0.5598, 0.336, 0.6819], ["N", 0.3081, 0.1244, 0.6279], ["N", 0.5656, 0.0339, 0.8298], ["N", 0.4586, 0.0095, 0.958], ["Y", 0.8915, 0.3553, 0.8085], ["O", 0.0989, 0.6076, 0.7437], ["Y", 0.9683, 0.9161, 0.6988], ["Y", 0.6934, 0.4818, 0.9288], ["Y", 0.0751, 0.6718, 0.8809], ["N", 0.0959, 0.8778, 0.7306], ["N", 0.7438, 0.3402, 0.9554], ["O", 0.1624, 0.284, 0.6255], ["Y", 0.4314, 0.6134, 0.8287], ["N", 0.1925, 0.2604, 0.9013], ["O", 0.1369, 0.7816, 0.9624], ["Zr", 0.5137, 0.1802, 0.713], ["Y", 0.7266, 0.7393, 0.8794], ["O", 0.4171, 0.9958, 0.7473], ["O", 0.4047, 0.4875, 0.7916], ["Y", 0.4301, 0.3963, 0.8775], ["O", 0.0949, 0.8747, 0.6608], ["N", 0.7372, 0.7013, 0.6929], ["O", 0.8415, 0.62, 0.8869], ["O", 0.8588, 0.9341, 0.6546], ["Y", 0.2512, 0.8216, 0.7178], ["Zr", 0.0418, 0.9216, 0.8137], ["Y", 0.2584, 0.534, 0.7637], ["Y", 0.9703, 0.3931, 0.9425], ["O", 0.9074, 0.2331, 0.9096], ["N", 0.8429, 0.18, 0.6353], ["O", 0.8554, 0.8369, 0.8373], ["O", 0.1647, 0.2998, 0.7554], ["O", 0.6318, 0.3583, 0.6251], ["N", 0.0014, 0.4857, 0.6318], ["Zr", 0.0061, 0.8359, 0.939], ["Y", 0.5958, 0.6981, 0.9478], ["O", 0.7268, 0.2377, 0.7062], ["O", 0.3016, 0.459, 0.6706], ["N", 0.2848, 0.7702, 0.6196], ["N", 0.8886, 0.5187, 0.6847], ["N", 0.2925, 0.1729, 0.9595], ["Zr", 0.9085, 0.3951, 0.7251], ["Y", 0.0095, 0.1319, 0.9342], ["O", 0.1254, 0.1537, 0.6828], ["O", 0.1239, 0.4747, 0.8012], ["O", 0.7196, 0.9873, 0.7835], ["O", 0.1443, 0.3465, 0.9611], ["Y", 0.9606, 0.6882, 0.7568], ["N", 0.8188, 0.6808, 0.9551], ["Y", 0.0902, 0.0641, 0.642], ["O", 0.6007, 0.8198, 0.8539], ["Y", 0.7506, 0.3231, 0.655], ["O", 0.8727, 0.173, 0.9632], ["O", 0.5906, 0.561, 0.8479], ["O", 0.3763, 0.6639, 0.9606], ["Y", 0.1925, 0.274, 0.8082], ["O", 0.5518, 0.8322, 0.6783], ["Y", 0.3358, 0.3782, 0.9397], ["Y", 0.0663, 0.3432, 0.6591], ["O", 0.2768, 0.4187, 0.8483], ["O", 0.5482, 0.0242, 0.6303], ["Y", 0.4901, 0.19, 0.8283], ["O", 0.1306, 0.0908, 0.8384], ["N", 0.6819, 0.377, 0.8103], ["O", 0.945, 0.9339, 0.9071], ["O", 0.4863, 0.3042, 0.9166], ["Y", 0.2497, 0.0644, 0.7615], ["Y", 0.5047, 0.9488, 0.7853], ["Y", 0.5379, 0.401, 0.7739], ["O", 0.0026, 0.9773, 0.964], ["Y", 0.3705, 0.6685, 0.6545], ["O", 0.0391, 0.3509, 0.7054], ["Y", 0.4272, 0.3401, 0.6473], ["Y", 0.3057, 0.781, 0.9337], ["N", 0.0359, 0.0389, 0.7839], ["Zr", 0.6992, 0.9848, 0.6494], ["O", 0.9377, 0.217, 0.8337], ["O", 0.3929, 0.0094, 0.6911], ["O", 0.8855, 0.2963, 0.762], ["O", 0.3898, 0.1853, 0.8665]]}, "definitions": "The barrier for holes is the channel's valence edge less the insulator's, and that for electrons is the insulator's conduction edge less the channel's. By our own rule, the glass's valence edge passes over one filled level for every 20 anions, which in oxides usually puts it 0.2 to 0.7 eV under the highest, and with nitrogen can put it further. Its conduction edge passes over up to as many empty levels that are spread over fewer than ten atoms.", "run_times": ["r²SCAN and HSE06 on the channel's crystal (4 atoms): 11 s on 16 vCPUs (Intel Xeon).", "melt, quench and vibrations of the glass with PET-MAD, 6 runs (98 atoms): 1,436 to 1,898 s each on 4 vCPUs (AMD EPYC).", "r²SCAN relaxation of the glass in the DFT code, 6 runs (98 atoms): 156 to 462 s each on 16 vCPUs (AMD EPYC, Intel Xeon).", "levels of the glass in the DFT code, once with HSE06 and twice with dielectric-dependent PBE0, 6 runs (98 atoms): 207 to 1,014 s each on 16 vCPUs (AMD EPYC).", "melt and quench of the insulator on the channel with PET-MAD, 10 runs (283 atoms): 673 to 2,018 s each on 16 vCPUs (AMD EPYC, Intel Xeon).", "r²SCAN relaxation of the stack in the DFT code, 10 runs (373 atoms): 338 to 889 s each on 16 vCPUs (AMD EPYC, Intel Xeon)."]}